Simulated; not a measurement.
{"property": "formation energy and charge levels of a defect in a 2D semiconductor or insulator", "host": "monolayer GeS (puckered)", "formula": "GeS", "defect": "an adatom of In", "symbol": "In_ad", "series": ["Adatoms on monolayer GeS, with what is put in changing", "Monolayers with In as an adatom, with the host changing"], "method": "Plane-wave PAW DFT in our DFT code, on a free-standing monolayer that repeats only in its plane, with no symmetry and no vibrations. r²SCAN+rVV10 made 100 rough relaxations in a cell of 48 sites at one k-point, from different sites, remade bonds, random moves and net spins, and from the lowest neutral shapes among 120 relaxations in a learned potential. The search had no starts from the learned potential PET-MAD. In 3,051 other cases its starts gave a neutral form over 0.1 eV (4% of a typical gap) below the other first starts' in 1.0%, and such a form of another defect in 2.4%. That test covered only neutral states. r²SCAN+rVV10 relaxed the lowest few at each charge in the main cell of 100 sites at Γ, and HSE06, which has no dispersion here, relaxed the lowest few of those, and each charge's shape at the next. r²SCAN+rVV10 also tried HSE06's lowest. rev-vdW-DF2 relaxed only r²SCAN+rVV10's lowest, or failing that HSE06's. Each of these three functionals has its own lattice, which is held. Forces were brought under 0.025 eV/Å. The charges from −2 to +2 were tried. The screened hybrid is a single point on HSE06's structure. It is r²SCAN with a share of exact exchange that follows the sheet's calculated screening, from 12% at short range to 100% at long range. Spin–orbit coupling is only in the values that name it, which are single points with any moment along the normal. Each listed charge's lowest state in the main cell was tested by our DFT code's search for lower electronic states. A charged cell is corrected to a lone defect by our own form of the dielectric-slab correction (after Komsa and others, Phys. Rev. X 4, 031044), with r²SCAN+rVV10's static polarisabilities and the far atoms' potentials.", "lab_check_and_known_error": "This kind missed its lab check for levels, sites and ionisation energies, and passed it for the type of doping. The levels were measured by tunnelling in Mo and W dichalcogenides on substrates, while these sheets are free, and are themselves uncertain by 0.1 to 0.35 eV. With spin–orbit shifts added, HSE06's one-electron levels missed 21 measured depths by 0.30 eV on average (14% of the gap, against a mark of 10%), mostly by being shallower, and ordered 87% of clearly different pairs rightly. Its charge transition levels missed 12 by 0.29 eV (15%), the screened hybrid's by 0.27 (14%), and both ordered only 55% rightly. HSE06 had the measured type of doping in 24 of 26 cases, and the site, shape or spin in 10 of 14, some of them measured on thicker crystals, and two hosts' ionisation energies missed by 3% on average. Before doubtful measurements were set aside those were 25 of 29, 10 of 15 and, for three hosts, 6%. No formation energy was checked against a measurement. In r²SCAN+rVV10, and mostly in Mo and W dichalcogenides, a cell about twice as large moved formation energies and levels by 0.02 eV on average (under 1% of the mean energy or gap), though a shallow carrier's can move by 0.2. In that functional VASP repeated 49 formation energies to 0.02 eV on average (0.7% of their mean size), and 99 levels to under 0.01 eV (0.3% of the gap). In 59 cases from across this kind, a search with three times the starts found an HSE06 state that was over 0.1 eV lower (4% of a typical gap) at 10 of 195 charges, by up to 0.85 eV, though at none in a Mo or W dichalcogenide.", "definitions": "A defect counts as named while its guests stay near their sites and no other atom leaves its own by most of a bond. Other defects of the same atoms, such as swaps, weren't searched in full. Charge transition levels are thermodynamic, between the lowest shapes and spins found at each charge, and include the weakly screened energy of charging a sheet in vacuum. Of the band gaps, only the screened hybrid's and G₀W₀'s have that energy too, so a level just beyond another method's edge (a negative depth) can be inside a free sheet's gap. The screened hybrid's depths can be a few tenths of an eV too large, as its gap is mostly wider than G₀W₀'s and lacks spin–orbit coupling. A substrate or a dielectric would narrow the gap, and make donors and acceptors shallower. A carrier spreads over the cell if its mean weight on the outer half of the atoms is over 60% of that on all. A charge that is only such a carrier isn't counted, and a method that doesn't hold a charge has no value for its levels. A defect that is positive at mid-gap acts as a donor, and one that is negative as an acceptor, while a neutral one may still be a deep trap. There two charges are given where a level lies within 0.1 eV, and a neutral defect's spread carrier counts as given up. The screening length is 2π times the in-plane polarisability. One-electron levels are Kohn–Sham eigenvalues above that method's valence band, aligned by the far atoms with no charge correction. They're among the ten bands on either side of the last filled one, less those that spread over the cell. Without spin or spin–orbit coupling each holds two electrons. HSE06's solid reservoirs have r²SCAN+rVV10's cells, which are scaled to its own minimum unless they hold layers, chains or molecules. In a limit that is rich in one of the host's elements, the monolayer sets the other's, and no further compound is considered. A method in which the monolayer is unstable against its elements has no such limits. Heights count from the bent sheet, and nearest atoms are in Å from the defect's middle, with z along the normal. Moments are Hirshfeld's. A small v is a vacancy.", "notes": ["At the charge +2, r²SCAN+rVV10 didn't hold a further hole at the defect.", "At the charge -2, r²SCAN+rVV10 didn't hold a further electron at the defect."], "host_values": {"lattice_constants_Å": {"HSE06": [3.543, 4.653], "r²SCAN+rVV10": [3.533, 4.606], "rev-vdW-DF2": [3.67, 4.376]}, "bonds_in_HSE06_Å": {"Ge–S": [2.4, 2.41]}, "band_gap_eV": {"HSE06": 2.46, "screened hybrid": 3.46, "r²SCAN+rVV10": 1.98, "rev-vdW-DF2": 1.65, "r²SCAN+rVV10 with spin–orbit coupling": 1.96, "G₀W₀ from r²SCAN, on HSE06's structure": 3.44}, "valence_band_from_the_vacuum_eV": {"HSE06": -5.59, "screened hybrid": -6.14, "r²SCAN+rVV10": -5.34, "rev-vdW-DF2": -5.16, "r²SCAN+rVV10 with spin–orbit coupling": -5.34}, "static_screening_length_in_r²SCAN+rVV10_Å": 34.8, "carriers_trapped_by_the_perfect_sheet": {"about": "In the same cells and methods, the sheet with no defect was searched for a pair of holes or of electrons that traps itself, from joined atoms and broken bonds, and in HSE06 for a single carrier, from a few distortions. A positive depth means that they are lower trapped than in the band, and a negative one that the state is metastable. No barrier to trapping was calculated, and none of this was checked against a measurement.", "states": [{"carriers": "an electron", "structure_in_HSE06": "No bond is made or broken. The sheet bends by 0.1 Å across the cell. The largest moment is 0.28 μB, on Ge.", "transition": "(0/-1)", "below_the_conduction_band_eV": {"HSE06": -0.33, "screened hybrid": 0.19}}, {"carriers": "two electrons", "structure_in_HSE06": "One S lies 0.87 Å outwards and 0.64 Å sideways from a site of S, with 2 Ge at 2.31 Å. From it, that site's other neighbours are 1 Ge at 3.06 Å. Of the host's atoms, these have drawn apart: Ge–S from 2.41 to 3.12 Å and Ge–S from 2.41 to 3.13 Å. The sheet bends by 0.4 Å across the cell.", "transition": "(0/-2)", "below_the_conduction_band_eV": {"HSE06": -0.29, "screened hybrid": 0.2, "r²SCAN+rVV10": -0.5}}, {"carriers": "a hole", "structure_in_HSE06": "No bond is made or broken. The sheet bends by 0.2 Å across the cell. The largest moment is 0.40 μB, on Ge.", "transition": "(+1/0)", "above_the_valence_band_eV": {"HSE06": -0.45, "screened hybrid": 0.01}}, {"carriers": "two holes", "structure_in_HSE06": "One S lies 0.40 Å outwards and 1.13 Å sideways from a site of S, with 3 Ge at 2.27, 2.50 and 2.58 Å. From it, that site's other neighbours are 1 Ge at 4.03 Å. The sheet bends by 0.5 Å across the cell.", "transition": "(+2/0)", "above_the_valence_band_eV": {"HSE06": -0.61, "screened hybrid": -0.24, "r²SCAN+rVV10": -0.97}}]}, "formation_energy_eV_per_formula_unit": {"HSE06": -0.44, "r²SCAN+rVV10": -0.32, "rev-vdW-DF2": -0.46}}, "formation_energy_when_neutral_eV": {"from solid In (I4/mmm)": {"HSE06": 1.17, "r²SCAN+rVV10": 1.16, "rev-vdW-DF2": 1.04}}, "energy_released_as_the_free_neutral_atom_joins_the_sheet_eV": {"HSE06": 1.14, "r²SCAN+rVV10": 1.48, "rev-vdW-DF2": 1.39}, "charge_with_the_Fermi_level_at_mid_gap": {"HSE06": "+1", "screened hybrid": "+1", "r²SCAN+rVV10": "+1", "rev-vdW-DF2": "+1"}, "charges_stable_within_the_gap": {"HSE06": [1, 0, -1], "screened hybrid": [1, 0, -1]}, "charge_transition_levels": [{"transition": "(+1/0)", "from_the_vacuum_eV": {"HSE06": -3.89, "screened hybrid": -3.99, "r²SCAN+rVV10": -3.99, "rev-vdW-DF2": -3.99, "r²SCAN+rVV10 with spin–orbit coupling": -4.0}, "above_the_valence_band_eV": {"HSE06": 1.7, "screened hybrid": 2.15, "r²SCAN+rVV10": 1.34, "rev-vdW-DF2": 1.16, "r²SCAN+rVV10 with spin–orbit coupling": 1.34}, "below_the_conduction_band_eV": {"HSE06": 0.76, "screened hybrid": 1.31, "r²SCAN+rVV10": 0.64, "rev-vdW-DF2": 0.49, "r²SCAN+rVV10 with spin–orbit coupling": 0.62}}, {"transition": "(0/-1)", "from_the_vacuum_eV": {"HSE06": -3.72, "screened hybrid": -3.73, "r²SCAN+rVV10": -3.66, "rev-vdW-DF2": -3.61, "r²SCAN+rVV10 with spin–orbit coupling": -3.67}, "above_the_valence_band_eV": {"HSE06": 1.87, "screened hybrid": 2.42, "r²SCAN+rVV10": 1.67, "rev-vdW-DF2": 1.54, "r²SCAN+rVV10 with spin–orbit coupling": 1.67}, "below_the_conduction_band_eV": {"HSE06": 0.59, "screened hybrid": 1.04, "r²SCAN+rVV10": 0.31, "rev-vdW-DF2": 0.11, "r²SCAN+rVV10 with spin–orbit coupling": 0.29}}], "agreement_of_the_methods": "HSE06, r²SCAN+rVV10 and rev-vdW-DF2 agree on the sign of the formation energy from the elements, and span 0.13 eV, or 11% of the largest. HSE06, screened hybrid, r²SCAN+rVV10 and rev-vdW-DF2 agree on its charge at mid-gap. From the vacuum, the 4 functionals' (+1/0) levels span 0.10 eV, or 4% of HSE06's gap. From the vacuum, the 4 functionals' (0/-1) levels span 0.12 eV, or 5% of HSE06's gap.", "states": [{"charge": 1, "method": "HSE06", "net_spin_μB": 0, "structure": "One In lies 2.00 Å beyond the sheet's outer plane of atoms, with 1 S at 2.82 Å and 2 Ge at 3.10 Å.", "Bader_charges_e": ["In +0.60"], "one_electron_levels_in_the_gap_eV": {"HSE06": ["2.28: empty, 57% on Ge, 35% on S, 8% on In"], "r²SCAN+rVV10 with spin–orbit coupling": ["1.80 (×2): empty"]}, "charge_correction_eV": 0.72, "nearest_atoms": ["In 0.00 0.00 3.26", "S 0.00 1.65 0.97", "Ge 1.71 -1.51 1.15", "Ge -1.71 -1.51 1.15", "S 0.00 -3.12 0.86"], "next_states_found": [{"higher_by_eV": {"HSE06": 0.02}, "net_spin_μB": 0, "structure": "One In lies 1.92 Å beyond the sheet's outer plane of atoms, in a hollow, with 1 Ge at 2.97 Å and 2 S at 2.98 Å."}]}, {"charge": 0, "method": "HSE06", "net_spin_μB": 1, "structure": "One In lies 1.93 Å beyond the sheet's outer plane of atoms, with 1 S at 2.81 Å and 2 Ge at 2.95 and 3.08 Å.", "largest_moments_μB": ["Ge 0.28", "In 0.23", "S 0.10", "Ge 0.08"], "Bader_charges_e": ["In +0.43"], "one_electron_levels_in_the_gap_eV": {"HSE06": ["1.46: up, filled, 49% on Ge, 30% on S, 21% on In", "2.21: down, empty, 55% on Ge, 32% on S, 13% on In"], "r²SCAN+rVV10 with spin–orbit coupling": ["1.36: filled", "1.79: empty"]}, "nearest_atoms": ["In 0.00 0.00 3.27", "S 0.26 1.61 0.98", "Ge -1.38 -1.63 1.24", "Ge 1.96 -1.53 1.44", "S 0.32 -3.25 1.05"]}, {"charge": -1, "method": "HSE06", "net_spin_μB": 0, "structure": "One Ge lies 0.28 Å outwards and 1.15 Å sideways from a site of Ge, with 2 S at 2.36 and 2.47 Å and 1 Ge at 2.63 Å. From it, that site's other neighbours are 1 S at 3.53 Å. One In lies 1.84 Å beyond the sheet's outer plane of atoms, in a hollow, with 1 S at 2.79 Å and 2 Ge at 2.92 and 2.95 Å. Of the host's atoms, these have drawn apart: Ge–S from 2.41 to 3.39 Å. The sheet bends by 0.3 Å across the cell.", "Bader_charges_e": ["Ge +0.66", "In +0.40"], "one_electron_levels_in_the_gap_eV": {"HSE06": ["0.08: filled, 59% on S, 40% on Ge", "0.72: filled, 58% on Ge, 26% on S, 16% on In"], "r²SCAN+rVV10 with spin–orbit coupling": ["0.64 (×2): filled"]}, "charge_correction_eV": 0.67, "nearest_atoms": ["Ge 1.09 -0.65 1.76", "In -3.31 1.13 3.15", "S 1.89 0.12 -0.44", "S 0.50 -2.91 1.37", "Ge -1.45 -0.14 1.30", "S 4.09 -2.44 1.22", "S -3.24 2.81 0.93", "Ge -4.71 -0.53 1.16", "Ge 3.76 1.60 -0.89", "S 3.87 2.58 1.30", "Ge 5.71 -0.85 1.62", "S 0.30 2.72 1.12", "Ge 0.49 -2.94 -0.95"], "next_states_found": [{"higher_by_eV": {"HSE06": 0.26}, "net_spin_μB": 0, "structure": "One In lies 1.93 Å beyond the sheet's outer plane of atoms, in a hollow, with 1 S at 2.79 Å and 2 Ge at 2.91 Å. Of the host's atoms, these have drawn apart: Ge–S from 2.41 to 3.08 Å and Ge–S from 2.41 to 3.11 Å. The sheet bends by 0.3 Å across the cell."}]}], "lowest_neutral_shapes_of_the_search": [{"method": "r²SCAN+rVV10, roughly, in the small cell", "above_the_lowest_eV": 0.0, "net_spin_μB": 1, "structure": "One In lies 1.87 Å beyond the sheet's outer plane of atoms, with 1 S at 2.76 Å and 2 Ge at 2.90 and 3.06 Å."}, {"method": "r²SCAN+rVV10, roughly, in the small cell", "above_the_lowest_eV": 0.12, "net_spin_μB": 1, "structure": "One In lies 2.00 Å beyond the sheet's outer plane of atoms, bridging two atoms, with 1 S at 2.76 Å and 1 Ge at 2.98 Å."}], "run_times": ["r²SCAN+rVV10 single point in our DFT code (48 atoms): 17 s on 4 vCPUs (AMD EPYC).", "r²SCAN+rVV10 rough relaxations of the search, up to eight in turn, in our DFT code, 20 runs (49 atoms): 58 to 7,665 s each on 4 vCPUs (AMD EPYC 9755).", "relaxations with a learned potential, and not DFT (49 atoms): 5 s on one shared H100.", "r²SCAN+rVV10 single point in our DFT code, 5 runs (100 to 101 atoms): 32 to 157 s each on 16 vCPUs (AMD EPYC, AMD EPYC 9755, Intel Xeon).", "r²SCAN+rVV10 relaxation in our DFT code, 12 runs (101 atoms): 75 to 697 s each on 16 vCPUs (AMD EPYC 9755).", "HSE06 single point in our DFT code (100 atoms): 12 s on one H200.", "HSE06 relaxation in our DFT code, 9 runs (101 atoms): 11 to 40 s each on one H100.", "HSE06 search for a lower electronic state in our DFT code, 4 runs (101 atoms): 26 to 35 s each on one H100.", "r²SCAN+rVV10 search for a lower electronic state in our DFT code, 4 runs (101 atoms): 180 to 328 s each on 16 vCPUs (AMD EPYC 9755).", "screened hybrid single point in our DFT code (100 atoms): 23 s on one H200.", "screened hybrid single point with a search for a lower electronic state in our DFT code, 3 runs (101 atoms): 31 to 71 s each on one H100.", "rev-vdW-DF2 single point in our DFT code (100 atoms): 49 s on 16 vCPUs (Intel Xeon).", "rev-vdW-DF2 relaxation with a search for a lower electronic state in our DFT code, 3 runs (101 atoms): 96 to 371 s each on 16 vCPUs (AMD EPYC 9755).", "r²SCAN+rVV10 spin–orbit single point in our DFT code (100 atoms): 9 s on one H200.", "r²SCAN+rVV10 spin–orbit single point with a search for a lower electronic state in our DFT code, 3 runs (101 atoms): 11 to 30 s each on one H100."]}